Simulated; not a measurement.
{"formula": "TmCo3P2", "space_group": "Pmmn", "property": "electric field gradients and quadrupole couplings", "method": {"name": "r²SCAN", "program": "our DFT code", "known_error": "In our tests on 74 crystals, none a known magnet or with a U, 83 quadrupole couplings lay typically 10% from the measured ones, but small ones can be far off, and in four salts with nearly degenerate d orbitals Fe's Mössbauer splittings were mostly 1.6 to 3 times too large."}, "notes": ["The gradients are for atoms at rest. Vzz is the tensor's principal value of largest size. A coupling is the size of eQVzz/h, for the isotope's tabulated quadrupole moment Q (Stone, IAEA, INDC(NDS)-0833, 2021). A site's number counts its element's sites in the structure's order.", "The gradients are those of the magnetic state, whose order, uneven filling of the orbitals or slight distortion can give a site a gradient or an asymmetry that the structure's symmetry forbids. Where it makes a site's atoms differ, the largest is given. An NQR line leaves out the hyperfine field of that order, which would split it.", "In our tests on five metals of lanthanides with 4f in the core, each relaxed in both codes, our DFT code's and VASP's gradients at atoms other than the lanthanide and Pt differed by up to a quarter, and small ones and their asymmetries by more.", "Any hyperfine field from the 4f moments of Tm is left out.", "The remaining notes are on the crystal's structure and ground state.", "Tm is calculated as trivalent, with its 4f electrons held in the core, so their moment and levels are left out. Its PAW file is pslibrary's, regenerated with an added f projector that was set by agreement with VASP.", "r²SCAN puts the magnetic metals Cr, Fe and Co too low in energy beside many of their compounds, so one that has been made can seem unstable, most of all where that element is among its competing phases.", "r²SCAN can give a metal moments that are too large, or that the real one lacks, and can choose the wrong order."], "caution": "Some of these results are doubtful; see the notes after them.", "values": {"sites": {"Tm1": {"Vzz_1e21_V_per_m2": null}, "Tm2": {"Vzz_1e21_V_per_m2": null}, "Co1": {"Vzz_1e21_V_per_m2": 1.2, "asymmetry": 0.18, "Vzz_axis": "along a", "isotope": "59Co", "quadrupole_coupling_size_MHz": 12.1, "highest_NQR_line_MHz": 2.59}, "Co2": {"Vzz_1e21_V_per_m2": -2.43, "asymmetry": 0.34, "Vzz_axis": "along c (towards a neighbouring P)", "isotope": "59Co", "quadrupole_coupling_size_MHz": 24.7, "highest_NQR_line_MHz": 5.22}, "Co3": {"Vzz_1e21_V_per_m2": 7.38, "asymmetry": 0.07, "Vzz_axis": "along a", "isotope": "59Co", "quadrupole_coupling_size_MHz": 75.0, "highest_NQR_line_MHz": 16.1}, "Co4": {"Vzz_1e21_V_per_m2": -1.81, "asymmetry": 0.12, "Vzz_axis": "at 48° to its shortest bond (to P)", "isotope": "59Co", "quadrupole_coupling_size_MHz": 18.3, "highest_NQR_line_MHz": 3.92}, "Co5": {"Vzz_1e21_V_per_m2": -2.83, "asymmetry": 0.75, "Vzz_axis": "at 55° to its shortest bond (to P)", "isotope": "59Co", "quadrupole_coupling_size_MHz": 28.8, "highest_NQR_line_MHz": 5.8}, "Co6": {"Vzz_1e21_V_per_m2": -1.9, "asymmetry": 0.58, "Vzz_axis": "at 23° to its shortest bond (to P)", "isotope": "59Co", "quadrupole_coupling_size_MHz": 19.3, "highest_NQR_line_MHz": 3.99}, "P1": {"Vzz_1e21_V_per_m2": 0.87, "asymmetry": 0.19}, "P2": {"Vzz_1e21_V_per_m2": -2.95, "asymmetry": 0.23}, "P3": {"Vzz_1e21_V_per_m2": -2.86, "asymmetry": 0.45}, "P4": {"Vzz_1e21_V_per_m2": -2.18, "asymmetry": 0.78}}}, "structure": {"origin_choice": 2, "cell": {"a": 3.652, "b": 10.369, "c": 12.022}, "sites": [["Tm", "2a", 0.25, 0.25, 0.022], ["Tm", "4e", 0.25, 0.068, 0.2939], ["Co", "2a", 0.25, 0.25, 0.487], ["Co", "2b", 0.25, 0.75, 0.3438], ["Co", "2b", 0.25, 0.75, 0.7969], ["Co", "4e", 0.25, 0.1292, 0.7905], ["Co", "4e", 0.25, 0.5469, 0.069], ["Co", "4e", 0.25, 0.5832, 0.5052], ["P", "2b", 0.25, 0.75, 0.1551], ["P", "2b", 0.25, 0.75, 0.6187], ["P", "4e", 0.25, 0.0957, 0.6075], ["P", "4e", 0.25, 0.5618, 0.884]], "relaxed_in": "r²SCAN", "starting_structure": "a calculated one from the Materials Project"}, "ground_state": {"method": "r²SCAN", "program": "our DFT code", "energy_above_hull_meV_per_atom": 1, "magnetic_order_without_4f_moments": "ferromagnetic"}, "notes_on_the_results": {"notes": ["In 10²¹ V/m², Vzz comes out as +3.99 (asymmetry 0.14) at Tm1 and −2.75 (asymmetry 0.57) at Tm2. That isn't given as a value, since the 4f electrons are frozen as a round shell, which leaves out their own gradient.", "By Löwdin's projections, Co2's d orbitals hold 7.88 electrons, and dxy + dx²−y² − (dxz + dyz)/2 − dz² is 0.00, with z along the axis of Vzz; Co3's d orbitals hold 8.05 electrons, and dxy + dx²−y² − (dxz + dyz)/2 − dz² is −0.16, with z along the axis of Vzz; Co5's d orbitals hold 8.01 electrons, and dxy + dx²−y² − (dxz + dyz)/2 − dz² is −0.12, with z along the axis of Vzz. These counts move charge from anions to cations, so they compare only between sites with like neighbours, and to about 0.03 electron. A positive imbalance makes Vzz more positive, but uneven p orbitals, which aren't counted, often outweigh it.", "At P1, P2, P3 and P4, a coarser mesh of k-points may change the gradient by up to a quarter, or by 0.04 × 10²¹ V/m² where it is small."]}, "run_times": {"this_property": ["Our DFT code, r²SCAN single point with electric field gradients, 2 runs (36 atoms, spin-polarised): 2.6 min (126 k-points) and 3.7 min (240 k-points) on 16 vCPUs (AMD EPYC).", "Our DFT code, r²SCAN single point (36 atoms, 224 k-points, spin-polarised): 4.8 min on 16 vCPUs (AMD EPYC).", "Together these used 3.0 vCPU-hours."]}}